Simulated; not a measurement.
{"formula": "Ge2SiAs3", "space_group": "C2/m", "property": "point defect", "of": {"defect": "Se on As's site", "site": ["As", "4i", 0.3406, 0, 0.3256]}, "method": {"name": "HSE06 supercell at one k-point, with the atoms held where r²SCAN+rVV10 left them after a search in PBEsol, and corrected for its size", "program": "VASP 6.6.1, with our DFT code for the band gap and the permittivities, and pydefect 0.10.1 for the correction"}, "notes": ["Charges from +1 to −1 were calculated, in a supercell of 48 atoms whose images lie 9.8 Å apart. There, at one mean-value k-point, away from Γ, VASP relaxed 13 defect structures with PBEsol, and then, with r²SCAN+rVV10, the best at each charge that the defect held. A relaxation stops, often at its first step in the second functional, once it is predicted to gain under 4 meV more in the first or 8 meV in the second, and that gain is counted. One that runs out of steps may have up to 50 meV left. The size correction (after Kumagai and Oba) uses a static permittivity of 10.0 to 13.4 by axis. Of three sites it is on the one that is lowest at a charge of +1, by 0.01 and 0.01 eV in PBEsol. Its other charges were started only there, and on another site its levels may differ.", "Only the nearest neighbours are listed, so longer bonds may be left out.", "A shallow level's depth isn't the hybrid's own, since the model takes its mass and permittivity from the study in r²SCAN."], "caution": "Some of these results are doubtful; see the notes after them.", "structure": {"cell": {"a": 16.115, "b": 3.741, "c": 9.607, "beta": 104.11}, "sites": [["Ge", "4i", 0.0685, 0, 0.0895], ["Ge", "4i", 0.2598, 0, 0.7049], ["Si", "4i", 0.371, 0, 0.5799], ["As", "4i", 0.0385, 0, 0.3313], ["As", "4i", 0.3406, 0, 0.3256], ["As", "4i", 0.3428, 0, 0.9547]], "relaxed_in": "r²SCAN+rVV10", "starting_structure": "a calculated one, made by putting other elements into a structure from the Materials Project or the Crystallography Open Database and relaxing it with the learned potential PET-OMat"}, "values": {"host_band_gap_eV": 1.1, "stable_charges": [1, 0], "transition_levels": [{"charges": "+1/0", "above_valence_band_eV": 1.06, "below_conduction_band_eV": 0.04, "kind": "shallow donor"}]}, "ground_state": {"method": "r²SCAN+rVV10", "program": "our DFT code", "energy_above_hull_meV_per_atom": 4, "magnetic_order": "none"}, "notes_on_the_results": {"notes": ["VASP then ran HSE06 on three of the defect's structures and on the perfect cell, with the atoms held. Those are the states that were stable in r²SCAN or might become so, and the hybrid hasn't tested any other charge. The valence-band top is the perfect cell's highest level, moved by r²SCAN's step from its k-point to the true top, and the gap of 1.1 eV is HSE06's by our DFT code.", "As the Fermi level rises through the gap, the defect's charge goes from +1 to 0. (+1/0) is shallow: no deeper state of its electron was found, and a hydrogen-like model with a calculated band mass of 0.4 free-electron masses binds it by roughly 0.038 eV. No negative state was found to be stable in the gap (though the crossing (+1/−1) lies only 0.21 eV inside the conduction band).", "Counting from the valence-band top, the study from r²SCAN+rVV10's energies, in the same gap, has (+1/0) shallow, about 0.038 eV from the conduction-band bottom by a hydrogen-like model.", "At a charge of +1, it has 1 Si at 2.37 Å and 2 Ge at 2.50 Å, where As had 1 Si at 2.37 Å and 2 Ge at 2.44 Å.", "In HSE06 some of the charge is in a band at a charge of 0, so that state is left out.", "These further numbers aren't settled. A state at a charge of 0 isn't counted, since some of the charge is in a band. If it is counted, then by HSE06's own states, at +1, 0 and −1, (+1/0) lies 0.24 eV inside the conduction band. The energy of so spread an electron depends on the cell. At its one k-point, the perfect crystal's lowest empty level lies 0.53 eV above the conduction-band bottom, and the electron gains up to 0.12 eV by exchange with itself.", "The remaining notes are on the crystal's structure and ground state.", "At its size, the gap in r²SCAN+rVV10 is typically 20 to 40% too narrow, by our tests, and can be under half the real one."], "on_the_method": {"known_error": "Twenty donors' levels were 0.13 eV from measured ones on average, but the eight deeper than 0.1 eV were 0.3 off and the worst 1.2."}}, "run_times": {"this_property": ["Our DFT code, r²SCAN single point, 2 runs (12 atoms): 9 s (36 k-points) and 20 s (144 k-points) on 4 vCPUs (AMD EPYC).", "Our DFT code, r²SCAN single point with band energies (12 atoms, 96 k-points, bands at 140 k-points): 13 s on 16 vCPUs (AMD EPYC).", "Our DFT code, r²SCAN single point with band energies, 2 runs (12 atoms, 96 k-points): 17 s (bands at 14 k-points) and 18 s (bands at 15 k-points) on 4 vCPUs (AMD EPYC).", "Our DFT code, HSE06 single point with band energies (12 atoms, 60 k-points, bands at 6 k-points): 4.5 min on 16 vCPUs (Intel Xeon).", "Our DFT code, r²SCAN single point with band energies (12 atoms, 81 k-points, bands at 4 k-points): 16 s on 4 vCPUs (Intel Xeon).", "Our DFT code, r²SCAN DFPT Γ-point phonons, permittivity and Born charges with their ground state (12 atoms, 96 k-points, 432-point k-mesh for the density and further k-points of its own for the field's response): 5.2 min on 16 vCPUs (Intel Xeon).", "pydefect, finite-size charge corrections, 14 runs: 2 to 4 s each on 4 vCPUs, summing to 39 s.", "Its runs, timed or not, include those on the perfect crystal, and the semilocal search for the defect's structures."]}}